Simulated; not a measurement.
{"formula": "LaAg4Au", "space_group": "F-43m", "property": "plasma frequency and Fermi velocity", "method": {"name": "r²SCAN", "program": "The DFT code and BoltzTraP2 26.3.1", "known_error": "In our tests on 28 metals, its plasma frequencies missed the measured ones by 13% in the median and were mostly too high, most of all in the magnets Fe and FeSn, at 1.7 and 2.6 times the measured."}, "notes": ["BoltzTraP2 interpolated the bands from 969 irreducible k-points. The sums over the Fermi surface are at 300 K, without spin–orbit coupling. The plasma frequency is Drude's, unscreened. All electrons are taken to have one mean free path λ, which isn't calculated. Correlations that make electrons heavier are left out."], "structure": {"cell": {"a": 7.858}, "sites": [["La", "4a", 0, 0, 0], ["Ag", "16e", 0.6241, 0.6241, 0.6241], ["Au", "4c", 0.25, 0.25, 0.25]], "relaxed_in": "r²SCAN", "starting_structure": "a calculated one from the Alexandria database"}, "values": {"plasma_frequency_eV": 2.9, "rms_fermi_velocity_1e5_m_per_s": 4.34, "resistivity_times_mean_free_path_1e-16_ohm_m2": 29.1}, "ground_state": {"method": "r²SCAN", "program": "dft", "energy_above_hull_meV_per_atom": 44, "magnetic_order": "none"}, "notes_on_the_results": {"notes": ["On their own k-mesh, these sums have 0.35 states per eV and atom at the Fermi level."]}, "run_times": {"this_property": ["r²SCAN single point with band energies, 3 runs (6 atoms, 7×7×7 k-mesh): from 10 s (bands at 35 k-points) to 19 s (bands at 165 k-points) on 4 vCPUs (AMD EPYC), summing to 41 s.", "r²SCAN single point with band energies, 6 runs (6 atoms, 7×7×7 k-mesh): from 14 s (bands at 320 k-points) to 20 s (bands at 969 k-points) on 16 vCPUs (AMD EPYC), summing to 99 s.", "BoltzTraP2, band interpolation and Boltzmann transport, 5 runs (6 atoms, 3 bands): from 6 s (35 irreducible k-points) to 16 s (969 irreducible k-points) on 4 vCPUs (AMD EPYC), summing to 42 s.", "Together these used 32 vCPU-minutes."]}}